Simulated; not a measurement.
{"formula": "La2ScSn2", "space_group": "P4/mbm", "property": "orbital make-up of the electronic states", "method": {"name": "r²SCAN, with Löwdin's projections of the states", "program": "our DFT code", "known_error": "In our tests on 61 crystals, our DFT code and VASP agreed within 0.05 eV on a centre and 1 point on a share nine times in ten, but another choice of orbitals often changes a share by 10 to 60% of itself, and typically moves a centre by 0.1 eV, or by 0.3 for an early metal's d and 0.7 for a metal's p."}, "notes": ["Our DFT code projects the states on free atoms' orbitals, made orthogonal by Löwdin's method, and our own script averages over energy, so counts and shares are approximate.", "A shell's centre is the mean energy of the middle 80% of its filled states, over all its element's atoms, and its marks are the means around their 10% and 90% points. Its count includes its share of the bonds, so a formally empty shell has one too.", "Energies are from the Fermi level, and states are counted down to −12 eV, or −17 for La 5d, Sc 3d, Sn 5s and Sn 5p. A shell may have gaps between its marks, so its centre is a mean and needn't be a level. Weight in a distant band can pull a mark far out, and the centre too.", "Densities of states are of both spins, and are converged to about 5%, except beside narrow peaks and in dips. Those at the Fermi level are averaged over about 0.1 eV, so beside a steep edge they take in its tail.", "The rest of the states lies in shells that aren't named, such as most elements' outer s, or in no orbital, as between the atoms. Most metals' empty p shells aren't projected on, so their neighbours' counts and shares take in part of that weight.", "The d shells of La and Sc are wide enough to take in part of the neighbours' states, so their weight in the filled states and at the Fermi level can be too high.", "The f shell of La is empty in the free atom, so its count is mixed in from other states, and its weight in the filled states and at the Fermi level depends much on the projection.", "These states are calculated without spin–orbit coupling, which would split Sn 5p."], "caution": "The crystal's structure or ground state is in some doubt; see the notes after the results.", "values": {"filled_shells": {"La 5d": {"electrons_per_atom": 2.2, "centre_eV": -1.66, "lower_mark_eV": -5.5, "upper_mark_eV": -0.3}, "La 4f": {"electrons_per_atom": 0.1, "centre_eV": -1.26, "lower_mark_eV": -3.7, "upper_mark_eV": -0.2}, "Sc 3d": {"electrons_per_atom": 1.5, "centre_eV": -1.1, "lower_mark_eV": -3.6, "upper_mark_eV": -0.2}, "Sn 5s": {"electrons_per_atom": 1.3, "centre_eV": -7.27, "lower_mark_eV": -8.3, "upper_mark_eV": -5.6}, "Sn 5p": {"electrons_per_atom": 3.0, "centre_eV": -1.98, "lower_mark_eV": -3.7, "upper_mark_eV": -1.0}}, "states_at_the_fermi_level_per_eV_per_atom": 0.56, "mean_states_per_eV_per_atom_in_ranges_from_the_fermi_level": {"−1.5 to 0 eV": 0.82, "−0.3 to 0 eV": 0.59, "0 to 0.3 eV": 0.68, "0 to 1.5 eV": 1.03}, "shares_at_the_fermi_level_percent": {"La 5d": 44, "Sc 3d": 31, "Sn 5p": 14, "La 4f": 4, "Sn 5s": 1, "the rest": 5}, "states_at_the_fermi_level_per_eV_per_atom_of_its_element": {"La 5d": 0.62, "La 4f": 0.061, "Sc 3d": 0.88, "Sn 5s": 0.009, "Sn 5p": 0.2}}, "structure": {"cell": {"a": 7.984, "c": 4.791}, "sites": [["La", "4g", 0.1727, 0.6727, 0], ["Sc", "2b", 0, 0, 0.5], ["Sn", "4h", 0.3678, 0.8678, 0.5]], "relaxed_in": "r²SCAN", "starting_structure": "a calculated one from the Alexandria database"}, "ground_state": {"method": "r²SCAN", "program": "our DFT code", "energy_above_hull_meV_per_atom": 44, "magnetic_order": "ferromagnetic", "kind_of_order_is_decided_in_this_method": false}, "notes_on_the_results": {"notes": ["Within 1.5 eV of the Fermi level the density of states, per eV and atom and averaged over about 0.1 eV, is highest (1.76) at +0.55 eV. It stays above half of that from +0.28 to +0.78 eV. Within 1.5 eV of the Fermi level it is lowest (0.50) at −0.90 eV.", "The remaining notes are on the crystal's structure and ground state.", "The magnetic order is undecided, since a rougher run with opposed spins, which are slight within the atomic spheres, ended near or below parallel spins and wasn't followed up. DFT often gives a metal weak moments that the real one lacks, so this one's may not be real."]}, "run_times": {"this_property": ["Our DFT code, r²SCAN single point with density of states, 2 runs (10 atoms, 1,134-point k-mesh for the density of states, spin-polarised): 62 s (200 k-points) and 91 s (539 k-points) on 16 vCPUs (AMD EPYC)."]}}